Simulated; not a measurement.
{"series": "Ions by the loss of NCO from P(NCO)X2, in the gas", "what_changes": "the ligand X", "about": "These values are gathered from the members' own records, and the series may have further members that aren't given here. A pair of members is compared in the methods that have both. The methods disagree on it if two put it in opposite orders, each by more than any stated margin, and it's otherwise too close to tell if one is within that margin. Signs are counted likewise. A percentage is null where the mean size is within the margin. Agreement between methods doesn't show that they're right.", "quantities": [{"quantity": "the threshold at 0 K of dissociative attachment, with the electron on what is lost, in eV", "methods_and_checks": ["A threshold is the least energy that an electron has to bring for the parts at rest, with no barrier or resonance calculated, and a negative one means that the step gives out energy. Single points in PySCF, in a triple-zeta basis with diffuse functions (quadruple zeta for CCSD(T)), on ωB97X-D3(BJ) structures, with a shared spin–orbit shift and, unless the value is vertical, zero-point energy. A member may never have been made. Each ion has the lowest form that any start reached. Other isomers weren't searched for, and may lie lower. Thresholds of attachment aren't checked against measurements."], "members": [{"member": "e⁻ + PH2(NCO) → PH2 + NCO⁻ (X = H)", "ωB97M-V": 0.11, "PBE0-D3(BJ)": 0.13, "r²SCAN-D4": 0.04, "B2GP-PLYP-D3(BJ)": 0.03, "CCSD(T)": -0.04}, {"member": "e⁻ + PMe2(NCO) → PMe2 + NCO⁻ (X = Me)", "ωB97M-V": 0.43, "PBE0-D3(BJ)": 0.42, "r²SCAN-D4": 0.35, "B2GP-PLYP-D3(BJ)": 0.36, "CCSD(T)": 0.31}, {"member": "e⁻ + PCl2(NCO) → PCl2 + NCO⁻ (X = Cl)", "ωB97M-V": 0.11, "PBE0-D3(BJ)": 0.11, "r²SCAN-D4": 0.06, "B2GP-PLYP-D3(BJ)": 0.04, "CCSD(T)": -0.01}], "agreement": {"margin": 0.05, "all methods": {"on_each_member's_sign": {"agree": 1, "disagree": 0, "too_close_to_tell": 2}, "on_each_pair's_order": {"agree": 2, "disagree": 0, "too_close_to_tell": 1}}, "PBE0-D3(BJ) against ωB97M-V": {"on_each_member's_sign": {"agree": 3, "disagree": 0}, "on_each_pair's_order": {"agree": 2, "disagree": 0, "too_close_to_tell": 1}, "mean_difference": 0.00333, "mean_absolute_difference_as_percent_of_the_mean_size": 4.6, "mean_absolute_difference_in_changes_between_members_as_percent_of_their_mean_size": 9.4}, "r²SCAN-D4 against ωB97M-V": {"on_each_member's_sign": {"agree": 2, "disagree": 0, "too_close_to_tell": 1}, "on_each_pair's_order": {"agree": 2, "disagree": 0, "too_close_to_tell": 1}, "mean_difference": -0.0667, "mean_absolute_difference_as_percent_of_the_mean_size": 30.8, "mean_absolute_difference_in_changes_between_members_as_percent_of_their_mean_size": 9.4}, "B2GP-PLYP-D3(BJ) against ωB97M-V": {"on_each_member's_sign": {"agree": 1, "disagree": 0, "too_close_to_tell": 2}, "on_each_pair's_order": {"agree": 2, "disagree": 0, "too_close_to_tell": 1}, "mean_difference": -0.0733, "mean_absolute_difference_as_percent_of_the_mean_size": 33.8, "mean_absolute_difference_in_changes_between_members_as_percent_of_their_mean_size": 3.1}, "CCSD(T) against ωB97M-V": {"on_each_member's_sign": {"agree": 1, "disagree": 0, "too_close_to_tell": 2}, "on_each_pair's_order": {"agree": 2, "disagree": 0, "too_close_to_tell": 1}, "mean_difference": -0.13, "mean_absolute_difference_as_percent_of_the_mean_size": 60.0, "mean_absolute_difference_in_changes_between_members_as_percent_of_their_mean_size": 9.4}}}, {"quantity": "the threshold at 0 K of dissociative ionisation, in eV", "methods_and_checks": ["A threshold is the least energy that an electron has to bring for the parts at rest, with no barrier or resonance calculated, and a negative one means that the step gives out energy. Single points in PySCF, in a triple-zeta basis with diffuse functions (quadruple zeta for CCSD(T)), on ωB97X-D3(BJ) structures, with a shared spin–orbit shift and, unless the value is vertical, zero-point energy. A member may never have been made. Each ion has the lowest form that any start reached. Other isomers weren't searched for, and may lie lower. The check that follows covers only the members that are marked as within it. On 16 measured thresholds of dissociative ionisation (of halomethanes, three hydrides and three carbonyls), ωB97M-V is off by a mean of 0.25 eV (2.1%), which passes the limit of 3% that was set beforehand, as do its trends."], "members": [{"member": "e⁻ + PH2(NCO) → PH2⁺ + NCO + 2 e⁻ (X = H)", "ωB97M-V": 13.28, "PBE0-D3(BJ)": 13.54, "r²SCAN-D4": 13.55, "B2GP-PLYP-D3(BJ)": 13.42, "CCSD(T)": 13.33}, {"member": "e⁻ + PMe2(NCO) → PMe2⁺ + NCO + 2 e⁻ (X = Me)", "ωB97M-V": 11.67, "PBE0-D3(BJ)": 11.81, "r²SCAN-D4": 11.74, "B2GP-PLYP-D3(BJ)": 11.87, "CCSD(T)": 11.83}, {"member": "e⁻ + PCl2(NCO) → PCl2⁺ + NCO + 2 e⁻ (X = Cl)", "ωB97M-V": 12.09, "PBE0-D3(BJ)": 12.22, "r²SCAN-D4": 12.11, "B2GP-PLYP-D3(BJ)": 12.24, "CCSD(T)": 12.16}], "agreement": {"margin": 0.05, "all methods": {"on_each_member's_sign": {"agree": 3, "disagree": 0}, "on_each_pair's_order": {"agree": 3, "disagree": 0}}, "PBE0-D3(BJ) against ωB97M-V": {"on_each_member's_sign": {"agree": 3, "disagree": 0}, "on_each_pair's_order": {"agree": 3, "disagree": 0}, "mean_difference": 0.177, "mean_absolute_difference_as_percent_of_the_mean_size": 1.4, "mean_absolute_difference_in_changes_between_members_as_percent_of_their_mean_size": 8.1}, "r²SCAN-D4 against ωB97M-V": {"on_each_member's_sign": {"agree": 3, "disagree": 0}, "on_each_pair's_order": {"agree": 3, "disagree": 0}, "mean_difference": 0.12, "mean_absolute_difference_as_percent_of_the_mean_size": 1.0, "mean_absolute_difference_in_changes_between_members_as_percent_of_their_mean_size": 15.5}, "B2GP-PLYP-D3(BJ) against ωB97M-V": {"on_each_member's_sign": {"agree": 3, "disagree": 0}, "on_each_pair's_order": {"agree": 3, "disagree": 0}, "mean_difference": 0.163, "mean_absolute_difference_as_percent_of_the_mean_size": 1.3, "mean_absolute_difference_in_changes_between_members_as_percent_of_their_mean_size": 3.7}, "CCSD(T) against ωB97M-V": {"on_each_member's_sign": {"agree": 3, "disagree": 0}, "on_each_pair's_order": {"agree": 3, "disagree": 0}, "mean_difference": 0.0933, "mean_absolute_difference_as_percent_of_the_mean_size": 0.8, "mean_absolute_difference_in_changes_between_members_as_percent_of_their_mean_size": 6.8}}}, {"quantity": "the threshold at 0 K of dissociative attachment, with the electron on what remains, in eV", "methods_and_checks": ["A threshold is the least energy that an electron has to bring for the parts at rest, with no barrier or resonance calculated, and a negative one means that the step gives out energy. Single points in PySCF, in a triple-zeta basis with diffuse functions (quadruple zeta for CCSD(T)), on ωB97X-D3(BJ) structures, with a shared spin–orbit shift and, unless the value is vertical, zero-point energy. A member may never have been made. Each ion has the lowest form that any start reached. Other isomers weren't searched for, and may lie lower. Thresholds of attachment aren't checked against measurements."], "members": [{"member": "e⁻ + PH2(NCO) → PH2⁻ + NCO (X = H)", "ωB97M-V": 2.37, "PBE0-D3(BJ)": 2.41, "r²SCAN-D4": 2.27, "B2GP-PLYP-D3(BJ)": 2.52, "CCSD(T)": 2.32}, {"member": "e⁻ + PMe2(NCO) → PMe2⁻ + NCO (X = Me)", "ωB97M-V": 3.31, "PBE0-D3(BJ)": 3.36, "r²SCAN-D4": 3.24, "B2GP-PLYP-D3(BJ)": 3.44, "CCSD(T)": 3.26}, {"member": "e⁻ + PCl2(NCO) → PCl2⁻ + NCO (X = Cl)", "ωB97M-V": 1.97, "PBE0-D3(BJ)": 2.05, "r²SCAN-D4": 2.0, "B2GP-PLYP-D3(BJ)": 2.11, "CCSD(T)": 1.94}], "agreement": {"margin": 0.05, "all methods": {"on_each_member's_sign": {"agree": 3, "disagree": 0}, "on_each_pair's_order": {"agree": 3, "disagree": 0}}, "PBE0-D3(BJ) against ωB97M-V": {"on_each_member's_sign": {"agree": 3, "disagree": 0}, "on_each_pair's_order": {"agree": 3, "disagree": 0}, "mean_difference": 0.0567, "mean_absolute_difference_as_percent_of_the_mean_size": 2.2, "mean_absolute_difference_in_changes_between_members_as_percent_of_their_mean_size": 3.0}, "r²SCAN-D4 against ωB97M-V": {"on_each_member's_sign": {"agree": 3, "disagree": 0}, "on_each_pair's_order": {"agree": 3, "disagree": 0}, "mean_difference": -0.0467, "mean_absolute_difference_as_percent_of_the_mean_size": 2.6, "mean_absolute_difference_in_changes_between_members_as_percent_of_their_mean_size": 9.7}, "B2GP-PLYP-D3(BJ) against ωB97M-V": {"on_each_member's_sign": {"agree": 3, "disagree": 0}, "on_each_pair's_order": {"agree": 3, "disagree": 0}, "mean_difference": 0.14, "mean_absolute_difference_as_percent_of_the_mean_size": 5.5, "mean_absolute_difference_in_changes_between_members_as_percent_of_their_mean_size": 1.5}, "CCSD(T) against ωB97M-V": {"on_each_member's_sign": {"agree": 3, "disagree": 0}, "on_each_pair's_order": {"agree": 3, "disagree": 0}, "mean_difference": -0.0433, "mean_absolute_difference_as_percent_of_the_mean_size": 1.7, "mean_absolute_difference_in_changes_between_members_as_percent_of_their_mean_size": 1.5}}}]}